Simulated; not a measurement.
{"formula": "CaZr(AsO4)2", "space_group": "I-4m2", "property": "Pockels effect", "method": {"name": "r²SCAN perturbation theory for χ⁽²⁾, the Raman tensors, the Born charges and the vibrations at Γ, in a clamped cell at 0 K and at low optical frequency", "program": "The DFT code, with our own scripts for combining those by Veithen, Gonze and Ghosez's formula", "known_error": "In our tests on ten bulk crystals with gaps over 1.5 eV in r²SCAN, a main entry was typically 16% from the measured one and 0.6 to 1.3 times it, but three or four times off against films of AlN and GaN, and other entries were rougher."}, "notes": ["r is in Voigt's notation, with x, y and z along a, b and c. Symmetry gives the entries that aren't listed, and all change sign in the inverted crystal.", "Each largest value is over all polarisations of the light and directions of the field. The field's sense, which isn't given, is the one that makes r positive, and its parts' signs follow that.", "A field E changes the refractive index n by −n³rE/2.", "A direction in square brackets is a lattice vector's.", "The remaining notes are on the crystal's structure and ground state.", "The gap in r²SCAN is typically 20 to 30% too narrow, by our tests."], "values": {"largest_r_pm_per_V": 3.59, "largest_n3r_pm_per_V": 25.3, "largest_n3r_over_the_permittivity_along_the_field_pm_per_V": 2.32, "of_the_largest_r": {"light_polarised": "along [101]", "field": "at θ = 66° from z and φ = 0° from x", "electrons_part_pm_per_V": 0.98, "ions_part_pm_per_V": 2.6, "clamped_permittivity_along_the_field": 11.1, "vibrations_that_give_most": [{"frequency_cm-1": 216, "part_pm_per_V": 1.65, "kinetic_energy": "41% on Zr, 38% on O and 11% on As"}, {"frequency_cm-1": 767, "part_pm_per_V": 0.68, "kinetic_energy": "81% on O and 19% on As"}]}, "r_pm_per_V": {"r51": 3.29, "r13": 2.64}, "electrons_parts_pm_per_V": {"r51": 0.83, "r13": 0.98}, "ions_parts_pm_per_V": {"r51": 2.45, "r13": 1.66}, "refractive_indices_for_light_polarised": {"across c": 1.852, "along c": 2.011}}, "structure": {"cell": {"a": 6.945, "c": 6.153}, "sites": [["Ca", "2a", 0, 0, 0], ["Zr", "2c", 0, 0.5, 0.25], ["As", "2b", 0, 0, 0.5], ["As", "2d", 0, 0.5, 0.75], ["O", "8i", 0.1916, 0, 0.6693], ["O", "8i", 0.3234, 0, 0.0622]], "relaxed_in": "r²SCAN", "starting_structure": "a calculated one, made by putting other elements into a structure from the Materials Project or the Crystallography Open Database and relaxing it with the learned potential PET-OMat"}, "ground_state": {"method": "r²SCAN", "program": "dft", "energy_above_hull_meV_per_atom": 9, "magnetic_order": "none"}, "notes_on_the_results": {"notes": ["The electrons' response keeps r²SCAN's own gap, which is about 4.5 eV on its k-mesh, though a mesh can miss the band edges. The cell is clamped, as above its acoustic resonances, so the part that a piezoelectric strain adds is left out.", "The product n³r is largest for about the same light and field as r.", "The ratio of n³r to the clamped permittivity along the field is largest for about the same light and field as n³r. That permittivity is 10.9."]}, "run_times": {"this_property": ["r²SCAN DFPT Raman tensors and χ⁽²⁾ with their ground state (12 atoms, 3×3×3 k-mesh, 4×4×4 k-mesh for the density and further k-points of its own for the field's response): 30 s on 16 vCPUs (AMD EPYC).", "r²SCAN DFPT Γ-point phonons, permittivity and Born charges with their ground state (12 atoms, 4×4×4 k-mesh, further k-points of its own for the field's response): 21 s on 16 vCPUs (AMD EPYC).", "Together these used 14 vCPU-minutes."]}}